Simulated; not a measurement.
{"formula": "Mg2CdZnS4", "space_group": "I-42m", "property": "point defect", "of": {"defect": "S vacancy"}, "method": {"name": "r²SCAN supercell at one k-point, searched from several starting structures in PBEsol, corrected for its size, and set against HSE06's band edges", "program": "VASP 6.6.1, with our DFT code for the band edges and the permittivity, and pydefect 0.10.1 for the correction", "known_error": "Seven anion vacancies' levels were 0.6 eV from measured ones on average; formation energies were 0.5 eV off for Schottky and Frenkel pairs, nearly all in halides, and a like calculation of neutral oxygen vacancies was 0.8 eV off."}, "notes": ["Charges from +2 to −2 were calculated, in a supercell of 48 atoms whose images lie 10.6 Å apart. There, at one mean-value k-point, away from Γ, VASP relaxed 13 defect structures with PBEsol, and then, with r²SCAN, the best at each charge that the defect held. A relaxation stops, often at its first step in the second functional, once it is predicted to gain under 4 meV more in the first or 8 meV in the second, and that gain is counted. One that runs out of steps may have up to 50 meV left. The size correction (after Kumagai and Oba) uses a static permittivity of 7.4 to 7.5 by axis.", "The remaining notes are on the crystal's structure and ground state.", "The gap in r²SCAN is typically 20 to 30% too narrow, by our tests."], "caution": "Some of these results are doubtful; see the notes after them.", "structure": {"cell": {"a": 5.669, "c": 11.184}, "sites": [["Mg", "4d", 0, 0.5, 0.25], ["Cd", "2a", 0, 0, 0], ["Zn", "2b", 0, 0, 0.5], ["S", "8i", 0.2348, 0.2348, 0.3748]], "relaxed_in": "r²SCAN", "starting_structure": "a calculated one from the Alexandria database"}, "values": {"host_band_gap_eV": 3.46, "stable_charges": [2, 0], "transition_levels": [{"charges": "+2/0", "above_valence_band_eV": 1.77, "below_conduction_band_eV": 1.68}], "formation_energy_with_fermi_level_at_valence_band_top_eV": {"+2": -1.32, "+1": 0.64, "0": 2.23, "-1": 5.82, "-2": 9.61}, "formation_energy_with_fermi_level_in_mid_gap_eV": 2.14, "growth_for_these_energies": {"favours_the_defect": "most", "chemical_potentials_from_elements_at_0_K_eV": {"S": -1.62}, "in_equilibrium_with": ["the phases into which the crystal would decompose, in its place", "elemental Cd", "solid CdS from the Materials Project"]}, "opposite_growth": {"chemical_potentials_from_elements_at_0_K_eV": {"S": 0.0}, "in_equilibrium_with": ["the phases into which the crystal would decompose, in its place", "elemental S"], "adds_to_formation_energy_eV": 1.62}, "capture_of_a_carrier": {"charge_before": 1, "captures": "electron", "zero_phonon_line_eV": 1.87, "relaxation_energy_eV": 1.03, "mean_phonon_energy_meV": 19, "huang_rhys_factor": 53.2, "classical_barrier_to_nonradiative_capture_eV": 0.17, "emission_peak_if_radiative_eV": 0.84, "emission_width_at_300_K_eV": 0.55}}, "ground_state": {"method": "r²SCAN", "program": "our DFT code", "energy_above_hull_meV_per_atom": 22, "magnetic_order": "none"}, "notes_on_the_results": {"notes": ["Aligned by the mean electrostatic potential, HSE06's valence-band top lies 0.44 eV below r²SCAN's, and its conduction-band bottom 0.12 eV above r²SCAN's, whose gap is 2.90 eV with the supercell's settings. Unless it is said below, a deep level stays put while those edges move, so its depth changes by that edge's shift.", "The level (+2/0) takes more than one electron at once (negative U), and there the charge +1 lies 0.18 eV higher. No negative state was found to be stable in the gap (though the crossing (0/−1) lies only 0.14 eV inside the conduction band).", "At a charge of +2, its nearest Zn (at first 2.35 Å away) moves about 0.6 Å outwards, its 2 nearest Mg (at first 2.45 Å away) move about 0.6 Å outwards, and its nearest Cd (at first 2.55 Å away) moves about 0.65 Å outwards. At a charge of 0, its nearest Zn (at first 2.35 Å away) moves about 0.2 Å outwards, its 2 nearest Mg (at first 2.45 Å away) move about 0.15 Å inwards, and its nearest Cd (at first 2.55 Å away) moves about 0.8 Å inwards.", "At a charge of −2 it or the atoms near it can rearrange, but the best such structure that was found misses being stable by 0.46 eV where it comes nearest: its nearest Zn (at first 2.35 Å away) moves about 0.45 Å inwards, its 2 nearest Mg (at first 2.45 Å away) move about 0.35 Å inwards, and its nearest Cd (at first 2.55 Å away) moves about 0.65 Å inwards.", "These energies put the crystal 22 meV per atom above its competing phases of other formulas, which is within the functional's error, so it is taken as level with them, which narrows the chemical potentials' range or fixes them.", "At a charge of +1 the defect can capture an electron from the conduction-band bottom, which frees 1.87 eV. The atoms then move, by 7.0 amu^½ Å in mass-weighted distance, and give 1.03 eV to phonons, so the emission peaks at 0.84 eV. Of that relaxation, 0.16 eV is the correction for the cell's size, mostly for the ions' polarisation beyond it. The motion and its forces are only those within the cell. By the forces that set off that motion, the phonons' mean energy is 19 meV, and so the Huang–Rhys factor is 53. That makes the band 0.33 eV wide at half its height in the cold, and 0.55 eV at 300 K. The two states' parabolas cross 0.17 eV up, which is the classical barrier to capture without light. Any error in HSE06's gap passes into these energies. This capture is at the level (+1/0), 1.59 eV above the valence-band top and 1.87 eV below the conduction-band bottom. That isn't among the levels above, since the state at a charge of +1 misses being stable by 0.18 eV where it comes nearest. In that state, with one unpaired electron and 34% of the atoms' spin on one Cd, its nearest Zn (at first 2.35 Å away) moves about 0.5 Å outwards, its 2 nearest Mg (at first 2.45 Å away) move about 0.15 Å outwards, and its nearest Cd (at first 2.55 Å away) moves about 0.25 Å inwards. Stiff modes rule the phonons' mean energy, so the Huang–Rhys factor is a lower bound. In our tests in GaN, this method's emission peaks were 0.15 to 0.9 eV too low.", "With the Fermi level less than 0.66 eV above the valence-band top its energy is below zero, so it would form until it had pushed the Fermi level back.", "HSE06 often makes so wide a gap too narrow, by a few tenths of an eV or, in the widest, by over 2 eV, so levels may lie further from one edge or both than is given, and one just inside the true gap may be missed. The edges' error also passes into the formation energies of charged states, and of those with a shallow or localised carrier."]}, "run_times": {"this_property": ["Our DFT code, r²SCAN single point (8 atoms, 75 k-points): 8 s on 4 vCPUs (AMD EPYC).", "Our DFT code, HSE06 single point (8 atoms, 75 k-points): 28 s on 16 vCPUs (AMD EPYC).", "Our DFT code, r²SCAN single point with band energies (8 atoms, 5×5×5 k-mesh, bands at 4 k-points): 10 s on 4 vCPUs (AMD EPYC).", "Our DFT code, r²SCAN DFPT Γ-point phonons, permittivity and Born charges with their ground state (8 atoms, 75 k-points, further k-points of its own for the field's response): 15 s on 16 vCPUs (AMD EPYC).", "pydefect, finite-size charge corrections, 15 runs: 2 to 4 s each on 4 vCPUs (Intel Xeon), summing to 37 s.", "Its runs, timed or not, include those on the perfect crystal, and any on an element, but not those behind its hull of competing phases."]}}